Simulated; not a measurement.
{"formula": "Sc5Mg2Pd2In", "space_group": "P4/mbm", "property": "Bader charges", "method": {"name": "r²SCAN, with Bader's analysis of the density", "program": "our DFT code", "known_error": "In our tests on over 100 crystals, our DFT code's and VASP's mean charges of an element differed by 0.01 e in the median, and by about 0.3 e at most, in perchlorates, where our DFT code's match a calculation with all the electrons."}, "notes": ["A Bader charge is not an oxidation state: in a salt it's usually smaller, and in an alloy it also counts how the atoms share the space.", "Our own script averages the atoms' charges, and gives any maximum of the density on a bond between two like atoms of a non-metal or metalloid to those atoms.", "Electrons between the atoms, as in an electride, count as an atom's unless the density has a maximum there."], "structure": {"cell": {"a": 11.391, "c": 3.454}, "sites": [["Sc", "2c", 0, 0.5, 0.5], ["Sc", "8j", 0.0685, 0.2053, 0.5], ["Mg", "4g", 0.1741, 0.6741, 0], ["Pd", "4g", 0.3725, 0.8725, 0], ["In", "2a", 0, 0, 0]], "relaxed_in": "r²SCAN", "starting_structure": "a calculated one from the Alexandria database"}, "values": {"mean_charges_e": {"Sc": 1.37, "Mg": 0.59, "Pd": -2.91, "In": -2.22}, "mean_basin_volumes_Å3": {"Sc": 14.2, "Mg": 18.1, "Pd": 38.5, "In": 40.1}}, "ground_state": {"method": "r²SCAN", "program": "our DFT code", "energy_above_hull_meV_per_atom": 62, "magnetic_order": "none"}, "run_times": {"this_property": ["Our DFT code, r²SCAN single point with Bader charges (20 atoms, 180 k-points): 27 s on 16 vCPUs (Intel Xeon)."]}}